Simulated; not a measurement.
{"formula": "Gd2TeS2", "space_group": "P-3m1", "property": "phonon spectrum", "method": {"name": "harmonic phonons by finite displacements in r²SCAN+rVV10", "program": "The DFT code for the forces and phonopy 4.13 for the interpolation, with our own scripts for the force constants and sums", "known_error": "In our tests of r²SCAN on magnetic insulators, mostly with a U, the highest optical frequency at Γ, without any longitudinal shift, was typically 1% from the measured one and at worst 35% (17 crystals), and the entropy, which lacks the spins' part, up to 22% too low (4)."}, "notes": ["The force constants are from frozen waves at 6 distinct wavevectors, on a superlattice that is at least 9 Å across.", "Its magnetic state has less symmetry than its space group, as has any distortion that comes with it, which can split modes, and where it makes two kinds of one named point, the softer is listed.", "The LO–TO splitting is from Born charges and ε∞ found by perturbation theory with PBEsol, on the crystal as relaxed in PBEsol, so the longitudinal modes and the highest frequency are less sure than the rest.", "The optical frequencies at Γ are without the shift of the longitudinal modes.", "On a superlattice under 10 Å across the displacements may be off by 5% or more, since it has few of the long waves on which they rest.", "The sums over the modes are given whether or not the crystal survives to each temperature, and leave out anharmonicity, thermal expansion and the spins' part.", "An instability between the calculated wavevectors could be missed, as could a weak one to a uniform strain.", "The Debye temperature is that of a Debye spectrum with the same mean frequency, and can lie far from the usual one, which rests on the sound waves.", "The dispersion's lines are in the reciprocal axes of the conventional cell, and run from Γ up to the wave that doubles the primitive cell. A point with * is interpolated, which is least sure for the lowest branches, and can make a real mode imaginary. At ζ = 0 the longitudinal modes have their shift for that direction. On a superlattice under 10 Å across, a low mode with * can be off by half or more, as one was in our test of HfVGe. The moments make some equivalent directions unlike. Each line is only one of those, and its indices don't say which.", "The values leave out spin–orbit coupling.", "The remaining notes are on the crystal's structure and ground state.", "The gap in r²SCAN+rVV10 is typically 20 to 30% too narrow, by our tests.", "With spin–orbit coupling a gap in r²SCAN+rVV10 is usually too narrow, so it needn't be nearer the real one than the gap without.", "r²SCAN+rVV10 can choose the wrong magnetic order, or give one to a crystal that really has none."], "structure": {"cell": {"a": 4.51, "c": 7.633}, "sites": [["Gd", "2d", "1/3", "2/3", 0.2673], ["Te", "1a", 0, 0, 0], ["S", "2d", "1/3", "2/3", 0.6347]], "relaxed_in": "r²SCAN+rVV10", "starting_structure": "a calculated one from the Open Quantum Materials Database"}, "values": {"has_imaginary_modes": false, "highest_frequency_cm-1": 306, "optical_frequencies_at_gamma_cm-1": [74, 74, 87, 87, 116, 126, 229, 247, 247, 254, 278, 279], "highest_longitudinal_frequency_at_gamma_cm-1": 299, "frequencies_at_zone_boundary_cm-1": {"A": [47, 47, 52, 52, 78, 82, 91, 91, 148, 252, 252, 253, 276, 276, 279], "L": [48, 60, 77, 80, 83, 98, 105, 123, 154, 211, 219, 233, 284, 289, 300], "M": [54, 68, 71, 82, 89, 95, 103, 131, 140, 212, 214, 233, 284, 285, 305]}, "dispersion_cm-1": {"(ζ, 0, 0)": {"ζ = 0": [0, 0, 0, 74, 74, 87, 101, 116, 126, 229, 247, 254, 278, 279, 299], "ζ = 1/8*": [22, 24, 43, 74, 84, 86, 101, 115, 124, 225, 245, 247, 279, 281, 301], "ζ = 1/4*": [40, 47, 75, 77, 86, 93, 106, 114, 122, 218, 233, 240, 282, 284, 304], "ζ = 3/8*": [50, 62, 73, 86, 88, 93, 105, 126, 131, 214, 220, 235, 284, 285, 305], "ζ = 1/2": [54, 68, 71, 82, 89, 95, 103, 131, 140, 212, 214, 233, 284, 285, 305]}, "(ζ, ζ, 0)": {"ζ = 0": [0, 0, 0, 74, 74, 87, 101, 116, 126, 229, 247, 254, 278, 279, 299], "ζ = 1/6*": [43, 57, 77, 84, 85, 98, 104, 111, 123, 216, 228, 241, 278, 289, 303], "ζ = 1/4*": [60, 70, 75, 89, 93, 104, 105, 118, 129, 211, 213, 241, 281, 289, 301], "ζ = 1/3*": [67, 73, 73, 93, 93, 102, 116, 122, 122, 208, 208, 243, 285, 285, 299], "ζ = 1/2": [54, 68, 71, 82, 89, 95, 103, 131, 140, 212, 214, 233, 284, 285, 305]}, "(0, 0, ζ)": {"ζ = 0": [0, 0, 0, 74, 74, 87, 87, 126, 135, 247, 247, 254, 269, 278, 279], "ζ = 1/8*": [14, 14, 22, 72, 72, 88, 88, 120, 139, 248, 248, 253, 271, 278, 278], "ζ = 1/4*": [27, 27, 43, 67, 67, 89, 89, 109, 144, 249, 249, 253, 275, 277, 277], "ζ = 3/8*": [39, 39, 59, 59, 62, 90, 90, 95, 147, 251, 251, 253, 276, 276, 278], "ζ = 1/2": [47, 47, 52, 52, 78, 82, 91, 91, 148, 252, 252, 253, 276, 276, 279]}}, "density_of_states": {"bin_width_cm-1": 20, "percent_of_modes": [0, 1, 8, 14, 17, 9, 9, 1, 0, 0, 8, 7, 5, 3, 14, 3]}, "mean_frequency_cm-1": 157, "mean_frequency_by_element_cm-1": {"Gd": 101, "Te": 92, "S": 244}, "debye_temperature_of_the_mean_frequency_K": 300, "widest_gap_cm-1": 54, "branch_groups": [{"branches": 9, "range_cm-1": [0, 154], "kinetic_energy_percent": {"Gd": 62, "Te": 33}}, {"branches": 6, "range_cm-1": [208, 306], "kinetic_energy_percent": {"S": 92}}], "zero_point_energy_meV_per_atom": 29.1, "vibrational_free_energy_meV_per_atom": {"50 K": 28, "100 K": 23, "200 K": 1, "298 K": -33, "600 K": -178, "1000 K": -430}, "vibrational_entropy_J_per_K_mol_atoms": {"50 K": 5.4, "100 K": 14.4, "200 K": 28.0, "298 K": 37.1, "600 K": 54.0, "1000 K": 66.6}, "isochoric_heat_capacity_J_per_K_mol_atoms": {"50 K": 9.4, "100 K": 16.6, "200 K": 22.0, "298 K": 23.5, "600 K": 24.6, "1000 K": 24.8}, "isochoric_specific_heat_at_298_K_J_per_g_K": 0.232, "mean_on_site_force_constant_N_per_m": {"Gd": 120, "Te": 68, "S": 119}, "rms_displacement_along_one_axis_at_298_K_Å": {"Gd": 0.093, "Te": 0.095, "S": 0.094}, "rms_displacement_along_one_axis_at_0_K_Å": {"Gd": 0.036, "Te": 0.039, "S": 0.05}, "rms_displacement_by_axis_at_298_K_Å": {"Gd": {"c": 0.094, "perpendicular to c": 0.093}, "Te": {"c": 0.086, "perpendicular to c": 0.099}, "S": {"c": 0.093, "perpendicular to c": 0.094}}}, "ground_state": {"method": "r²SCAN+rVV10", "program": "dft", "energy_above_hull_meV_per_atom": 2, "magnetic_order": "antiferromagnetic"}, "notes_on_the_results": {"notes": ["The zone's boundary is listed only where a wave doubles the cell. The softest mode there has 85% of its kinetic energy on Gd and 15% on S, and moves the atoms mostly perpendicular to c.", "The forces are those of its calculated antiferromagnetic order at 0 K."]}, "run_times": {"this_property": ["r²SCAN+rVV10 single point, 49 runs (spin-polarised): from 12 s (10 atoms, 96 k-points) to 66 s (20 atoms, 48 k-points) on 16 vCPUs (Intel Xeon), summing to 32 min.", "PBEsol single point, 2 runs (10 atoms, spin-polarised): 13 s (36 k-points) and 37 s (168 k-points) on 4 vCPUs (Intel Xeon).", "PBEsol relaxation (10 atoms, 36 k-points, spin-polarised, 5 steps): 28 s on 4 vCPUs (Intel Xeon).", "PBEsol single point with band energies, 2 runs (10 atoms, 168 k-points, spin-polarised): 15 s (bands at 20 k-points) and 16 s (bands at 65 k-points) on 16 vCPUs (Intel Xeon).", "PBEsol DFPT permittivity and Born charges with their ground state (10 atoms, 80 k-points, further k-points of its own for the field's response, spin-polarised): 58 s on 16 vCPUs (Intel Xeon).", "phonopy, phonon spectrum and thermal properties from given force constants (5 atoms): 2 s on 4 vCPUs (AMD EPYC).", "phonopy, phonon density of states from given force constants (5 atoms): 1 s on 4 vCPUs (AMD EPYC).", "phonopy, phonon dispersion from given force constants (5 atoms): 2 s on 4 vCPUs (AMD EPYC).", "Together these used 8.9 vCPU-hours."]}}